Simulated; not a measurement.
{"formula": "Na2FeO3", "space_group": "P-1", "property": "refractive index and optical absorption", "method": {"name": "r²SCAN+U by independent particles, moved to HSE06's gap, without excitons, local fields, phonons or spin–orbit coupling", "program": "dft", "known_error": "We have no test on magnets, and in our tests on 54 other crystals with direct gaps over 1.2 eV, it missed the refractive index measured below the gap by 3% on average."}, "notes": ["In a magnet one shift for all transitions is crude, and those within an ion's own shell, which colour many such crystals, are missing.", "The onsets share the error of HSE06's gap. In our tests on 44 magnetic insulators of 3d metals, HSE06 missed the measured gap, mostly an edge of absorption, by 0.7 eV on average, and was usually too wide.", "Coordinates of k are in the reciprocal axes of the conventional cell.", "The remaining notes are on the crystal's structure and ground state.", "In our tests on oxides, the gap in r²SCAN with a U missed measured ones by 0.5 eV on average, and was about as often too wide as too narrow.", "r²SCAN+U can choose the wrong magnetic order, or give one to a crystal that really has none."], "caution": "The crystal's structure or ground state is in some doubt; see the notes after the results.", "values": {"refractive_index_at_long_wavelengths": 2.24, "electronic_permittivity": 5.0, "refractive_index_at_589_nm": 2.49, "refractive_index_at_589_nm_by_polarisation": {"at 53° from c": 2.02, "at 43° from c": 2.53, "at 29° from a": 2.86}, "birefringence_at_long_wavelengths": 0.583, "birefringence_at_589_nm": 0.836, "abbe_number": null, "onset_of_direct_absorption_at_1_per_μm_eV": 2.44, "onset_above_band_gap_eV": 0.06, "onset_of_direct_absorption_at_10_per_μm_eV": 3.02, "direct_absorption_at_589_nm_per_μm": 0, "efficiency_of_an_ideal_solar_cell_0.5_μm_thick_by_direct_absorption_percent": 12.7}, "structure": {"cell": {"a": 5.231, "b": 5.238, "c": 5.572, "alpha": 80.12, "beta": 72.07, "gamma": 63.28}, "sites": [["Na", "1a", 0, 0, 0], ["Na", "1f", 0.5, 0, 0.5], ["Na", "2i", 0.1589, 0.6849, 0.4923], ["Fe", "2i", 0.3291, 0.3337, 0.0013], ["O", "2i", 0.1058, 0.3564, 0.7935], ["O", "2i", 0.2807, 0.0345, 0.2081], ["O", "2i", 0.4524, 0.6169, 0.8013]], "relaxed_in": "r²SCAN+U (U = 2.5 eV on Fe)", "starting_structure": "a calculated one from the Materials Project"}, "ground_state": {"method": "r²SCAN+U", "program": "dft", "energy_above_hull_meV_per_atom": 20, "magnetic_order": "antiferromagnetic"}, "notes_on_the_results": {"notes": ["Every transition is moved up by 1.12 eV, which makes the least direct gap 2.44 eV, as in HSE06. The band gap in HSE06 is 2.38 eV, and without phonons nothing is absorbed between the two.", "The transition across r²SCAN+U's least direct gap, at a point near k = (0.38, 0.5, 0.42), is weak: its Kane energy 2|p|²/m is 0.03 eV, as a mean over polarisations. No transition at that point up to 3.0 eV higher has a mean Kane energy of 1 eV.", "The polarisations' onsets lie close together: their spread, from where one reaches 1 per μm to where all do, is 0.05 eV.", "Up to 9 eV, the mean ε₂, smoothed by 0.1 eV, has 6 peaks, of which the lowest in energy and the most prominent are 1.1 at 2.6 eV, 7.6 at 3.2 eV, 6.5 at 3.8 eV and 6.1 at 4.9 eV.", "The mean index rises by 0.3912 from 656 to 486 nm, for an Abbe number of 3.8, which doesn't count, since the crystal absorbs at or near those wavelengths.", "Sunlight (AM1.5G) offers 7.7 mA/cm² above the band gap of 2.38 eV, of which a film 500 nm thick on a mirror, with no reflection at its front, absorbs 6.7 by direct transitions. With only the radiative loss of a perfect absorber with that gap, a film's efficiency would be 12.7%.", "The remaining notes are on the crystal's structure and ground state.", "The crystal lies 20 meV per atom above another structure of this formula, one from our own calculations in space group C2/c."]}, "run_times": {"this_property": ["HSE06 single point with band energies (12 atoms, 60 k-points, bands at 8 k-points, spin-polarised): 96 s on 16 vCPUs (Intel Xeon).", "r²SCAN+U single point with independent-particle optics (12 atoms, 7×7×7 k-mesh, 94 bands, k·p interpolation between the k-points, spin-polarised): 2.4 min on 16 vCPUs (Intel Xeon).", "r²SCAN+U single point with independent-particle optics (12 atoms, 7×7×7 k-mesh, 1 k-point for the optics, 26 empty bands, spin-polarised): 2.3 min on 16 vCPUs (Intel Xeon).", "Together these used 1.7 vCPU-hours."]}}